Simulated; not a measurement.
{"material": "MoNi₄ on AlN(0001)", "family": "contacts to nitride semiconductors", "design": {"semiconductor": "AlN", "face": "(0001)", "contact": "MoNi4"}, "name": "MoNi₄ on AlN(0001)", "semiconductor": "AlN", "semiconductor_face": "(0001)", "contact": "MoNi4", "contact_structure": "relaxed from COD 1523776", "contact_space_group": "I4/m", "spin": "none, so any magnetic order is left out", "terminating_element": null, "segregated_element": null, "method": "Periodic cells of alternating semiconductor and contact, each with two interfaces and its own orientation of the contact, which takes the strain. The learned potential PET-MAD chose each cell's endings and arrangement. Our DFT code then relaxed all but the semiconductor's middle in r²SCAN (PAW, 480 eV). A barrier joins r²SCAN's Fermi level to the bulk's HSE06 band edges through the electrostatic potential in that middle, with spin–orbit coupling in the valence edge. It is the named face's, and the interface energy is the mean of that face's and the opposite one's. The interface energy is against the bulk semiconductor and the strained contact, whose strain energy is the learned potential's, at the chemical potentials given, which are in the middle of any range that is left free, and against the pure element for any added atoms. That with no reservoir has each cell at the potentials that favour it least, of those that the two crystals allow. A relaxation has settled once its forces are under 0.12 eV/Å and the next step promises under 0.03 eV, or once they are under 0.35 eV/Å and two steps have gained under 0.03 eV.", "check_against_measurements": {"summary": "This method failed its comparison with measurements on such contacts. Against published electron barriers of 13 contacts on GaN and AlN, it was 1.16 eV off (root mean square), though studies of n-type and p-type layers differ by more than that among themselves. Within one study, the difference between two contacts was 1.00 eV off, which is worse than the 0.42 eV of predicting none. AlGaN₂, BN, most compounds and interface energies are unchecked. That comparison came before the search was made to favour stoichiometric faces, and a rerun of most of its cases was still worse than predicting none. The calculated gaps of GaN and AlN are 3.15 and 5.61 eV, against a measured 3.43 (Liu et al., MRS Proceedings) and 6.02 (Physical Review B 82, 075208, 2010). So these values are this method's, and aren't known to be a real contact's.", "properties": {}}, "notes": ["with one cell, the barrier is that of the arrangement found, and another search could give a different one", "on this polar face the barrier is rough, as the potential's slope in the semiconductor's middle is followed in a straight line to the face", "every interface is clean and at 0 K; the search lets the outer 3 to 4 Å of each crystal mix, which for a reactive metal can take up most or all of the contact, as that may be only 11 Å thick", "the search is short and can miss the lowest arrangement, and the barriers have no image lowering or band bending", "the k-mesh is shifted to leave out the zone's centre, so states at a band's very edge aren't sampled; a negative barrier means that the Fermi level lies in the band, and its size is rough", "VASP supplied the band edges' small steps from the k-mesh to the true extrema, and the spin–orbit shift", "in choosing the cells, any more or less N than a stoichiometric face has was priced at whichever end of the semiconductor's range of chemical potentials favours it least", "the search could add or remove outer atoms, so the element that meets the contact needn't be the one that usually ends this face"], "electron_barrier_eV": 2.7, "hole_barrier_eV": 2.9, "hse06_band_gap_eV": 5.61, "interface_energy_J_per_m2": 2.3, "interface_energy_with_no_reservoir_J_per_m2": 2.3, "values_are": "means over the cells", "cells_without_a_result": 0, "barrier_standard_error_eV": 0.27, "barrier_standard_error_is": "from the 0.27 eV by which such a contact's cells usually scatter", "chemical_potentials_against_the_elements_eV": {"Al": -1.63, "N": -1.63, "Mo": -0.09, "Ni": -0.02}, "cells": [{"contact_face": "(101)", "contact_strains_percent": [-5.1, -7.0], "area_angstrom2": 33.4, "formula": "Al36Mo8N36Ni32", "electron_barrier_eV": 2.7, "hole_barrier_eV": 2.9, "interface_energy_J_per_m2": 2.3, "rough_electron_barrier_at_the_opposite_face_eV": 2.91, "k_mesh": [6, 4, 1], "largest_force_eV_per_angstrom": 0.039, "relaxation_settled": true, "thickest_mixed_layer_angstrom": 0.0, "contact_atoms": 40, "contact_atoms_over_3.6_angstrom_from_the_semiconductors": 27, "structure_from_the_learned_potential": {"lattice_angstrom": [[0.0, 5.38, 0.0], [-6.212, 0.0, 0.0], [-2.032, 1.938, 36.032]], "species": ["Ni", "Ni", "Ni", "Ni", "Ni", "Ni", "Ni", "Mo", "Mo", "Ni", "Ni", "N", "N", "N", "N", "Al", "Al", "Al", "Al", "N", "N", "N", "N", "Al", "Al", "Al", "Al", "N", "N", "N", "N", "Al", "Al", "Al", "Al", "N", "N", "N", "N", "Al", "Al", "Al", "Al", "N", "N", "N", "N", "Al", "Al", "Al", "Al", "N", "N", "N", "N", "Al", "Al", "Al", "Al", "N", "N", "N", "N", "Al", "Al", "Al", "Al", "N", "N", "N", "N", "Al", "Al", "Al", "Al", "N", "N", "N", "N", "Al", "Al", "Al", "Al", "Ni", "Ni", "Ni", "Ni", "Ni", "Ni", "Ni", "Mo", "Mo", "Ni", "Ni", "Ni", "Ni", "Ni", "Ni", "Ni", "Ni", "Mo", "Mo", "Ni", "Ni", "Ni", "Ni", "Ni", "Ni", "Ni", "Ni", "Mo", "Mo"], "cartesian_positions_angstrom": [[-0.426, 3.217, -14.875], [-3.493, 0.476, -14.875], [-4.487, 3.811, -14.084], [-1.276, 1.03, -14.168], [-5.284, 1.55, -13.627], [-2.108, 4.324, -13.52], [-3.054, 2.131, -13.042], [-0.903, 2.678, -12.308], [-3.775, 0.028, -12.273], [-0.015, 5.13, -12.234], [-4.794, 3.103, -11.861], [-1.488, 2.668, -10.323], [-3.16, 0.004, -10.311], [-0.015, 5.375, -10.249], [-4.644, 2.697, -10.056], [-1.564, 4.487, -9.738], [-3.074, 1.804, -9.697], [-6.182, 1.754, -9.622], [-4.703, 4.493, -9.595], [-1.568, 4.475, -7.82], [-3.079, 1.786, -7.794], [-0.009, 1.782, -7.746], [-4.664, 4.503, -7.728], [-4.648, 2.683, -7.185], [-1.552, 2.694, -7.168], [-3.098, 0.004, -7.166], [-0.022, 5.372, -7.153], [-3.101, 5.38, -5.276], [-4.653, 2.684, -5.284], [-0.01, -0.005, -5.267], [-1.554, 2.695, -5.276], [-4.659, 4.48, -4.682], [0.002, 1.793, -4.68], [-1.557, 4.482, -4.666], [-3.105, 1.792, -4.674], [-4.659, 4.483, -2.781], [0.0, 1.793, -2.781], [-1.553, 4.483, -2.781], [-3.106, 1.793, -2.781], [-3.106, 5.38, -2.193], [-4.659, 2.69, -2.193], [0.0, 0.0, -2.193], [-1.553, 2.69, -2.193], [-3.106, 5.38, -0.294], [-4.659, 2.69, -0.294], [0.0, 0.0, -0.294], [-1.553, 2.69, -0.294], [-4.659, 4.483, 0.294], [0.0, 1.793, 0.294], [-1.553, 4.483, 0.294], [-3.106, 1.793, 0.294], [-4.659, 4.483, 2.193], [0.0, 1.793, 2.193], [-1.553, 4.483, 2.193], [-3.106, 1.793, 2.193], [-3.106, 5.38, 2.781], [-4.659, 2.69, 2.781], [0.0, 0.0, 2.781], [-1.553, 2.69, 2.781], [-3.106, 5.379, 4.686], [-4.662, 2.692, 4.695], [0.003, 0.002, 4.688], [-1.554, 2.688, 4.692], [-4.657, 4.488, 5.266], [-0.002, 1.791, 5.27], [-1.55, 4.486, 5.256], [-3.109, 1.791, 5.262], [-1.545, 4.488, 7.162], [-3.114, 1.792, 7.174], [-4.653, 4.492, 7.185], [-0.006, 1.787, 7.197], [-1.569, 2.704, 7.725], [-4.661, 2.699, 7.728], [-0.002, 5.366, 7.758], [-3.086, 5.378, 7.75], [-1.585, 2.696, 9.63], [-4.675, 2.717, 9.64], [-3.049, 5.374, 9.671], [-0.012, 5.351, 9.716], [-0.064, 1.797, 10.138], [-3.11, 1.787, 10.227], [-4.597, 4.528, 10.287], [-1.548, 4.432, 10.413], [-4.863, 2.635, 11.762], [-5.782, 0.352, 12.083], [-2.676, 3.181, 12.374], [-3.438, 0.838, 12.543], [-0.494, 3.738, 12.886], [-1.276, 1.481, 13.302], [-4.46, 4.279, 13.519], [-5.186, 1.926, 14.005], [-2.232, 4.79, 14.215], [-6.184, 5.272, 14.782], [-2.977, 2.43, 14.74], [-0.78, 3.017, 15.319], [-3.98, 0.376, 15.574], [-4.746, 3.579, 15.896], [-1.71, 0.943, 16.138], [-2.543, 4.096, 16.659], [-5.72, 1.518, 16.734], [-0.27, 4.615, 17.248], [-3.486, 2.008, 17.403], [-1.218, 2.526, 18.022], [-4.272, 5.127, 17.966], [-5.22, 3.03, 18.729], [-2.055, 0.307, 18.569], [-2.973, 3.595, 19.298], [-6.028, 0.873, 19.166], [-0.749, 4.151, 19.912], [-3.814, 1.39, 19.887], [-4.741, 4.66, 20.575], [-1.574, 1.921, 20.485]]}, "structure_relaxed_in_r2scan": {"lattice_angstrom": [[0.0, 5.38, 0.0], [-6.212, 0.0, 0.0], [-1.912, 2.029, 36.059]], "species": ["Ni", "Ni", "Ni", "Ni", "Ni", "Ni", "Ni", "Mo", "Mo", "Ni", "Ni", "N", "N", "N", "N", "Al", "Al", "Al", "Al", "N", "N", "N", "N", "Al", "Al", "Al", "Al", "N", "N", "N", "N", "Al", "Al", "Al", "Al", "N", "N", "N", "N", "Al", "Al", "Al", "Al", "N", "N", "N", "N", "Al", "Al", "Al", "Al", "N", "N", "N", "N", "Al", "Al", "Al", "Al", "N", "N", "N", "N", "Al", "Al", "Al", "Al", "N", "N", "N", "N", "Al", "Al", "Al", "Al", "N", "N", "N", "N", "Al", "Al", "Al", "Al", "Ni", "Ni", "Ni", "Ni", "Ni", "Ni", "Ni", "Mo", "Mo", "Ni", "Ni", "Ni", "Ni", "Ni", "Ni", "Ni", "Ni", "Mo", "Mo", "Ni", "Ni", "Ni", "Ni", "Ni", "Ni", "Ni", "Ni", "Mo", "Mo"], "cartesian_positions_angstrom": [[-0.463, 3.225, -14.862], [-3.542, 0.505, -14.851], [-4.522, 3.826, -14.074], [-1.325, 1.066, -14.125], [-5.335, 1.562, -13.598], [-2.135, 4.345, -13.52], [-3.117, 2.171, -13.055], [-0.958, 2.717, -12.282], [-3.786, 0.044, -12.264], [-0.033, 5.103, -12.228], [-4.806, 3.123, -11.844], [-1.485, 2.673, -10.299], [-3.16, 0.018, -10.295], [-0.015, 5.378, -10.242], [-4.638, 2.707, -10.04], [-1.572, 4.495, -9.741], [-3.068, 1.808, -9.699], [-6.177, 1.761, -9.626], [-4.701, 4.503, -9.597], [-1.564, 4.477, -7.806], [-3.077, 1.786, -7.778], [-0.004, 1.782, -7.736], [-4.662, 4.504, -7.717], [-4.644, 2.685, -7.192], [-1.549, 2.695, -7.172], [-3.096, 0.006, -7.167], [-0.02, 5.374, -7.158], [-3.1, 5.383, -5.268], [-4.653, 2.687, -5.28], [-0.007, -0.004, -5.263], [-1.55, 2.696, -5.272], [-4.657, 4.481, -4.688], [0.003, 1.794, -4.686], [-1.555, 4.483, -4.672], [-3.103, 1.796, -4.681], [-4.659, 4.483, -2.781], [0.0, 1.793, -2.781], [-1.553, 4.483, -2.781], [-3.106, 1.793, -2.781], [-3.106, 5.38, -2.193], [-4.659, 2.69, -2.193], [0.0, 0.0, -2.193], [-1.553, 2.69, -2.193], [-3.106, 5.38, -0.294], [-4.659, 2.69, -0.294], [0.0, 0.0, -0.294], [-1.553, 2.69, -0.294], [-4.659, 4.483, 0.294], [0.0, 1.793, 0.294], [-1.553, 4.483, 0.294], [-3.106, 1.793, 0.294], [-4.659, 4.483, 2.193], [0.0, 1.793, 2.193], [-1.553, 4.483, 2.193], [-3.106, 1.793, 2.193], [-3.106, 5.38, 2.781], [-4.659, 2.69, 2.781], [0.0, 0.0, 2.781], [-1.553, 2.69, 2.781], [-3.111, 5.372, 4.678], [-4.667, 2.683, 4.684], [-0.003, -0.007, 4.681], [-1.559, 2.679, 4.684], [-4.663, 4.476, 5.273], [-0.006, 1.782, 5.276], [-1.558, 4.475, 5.264], [-3.116, 1.782, 5.271], [-1.56, 4.466, 7.157], [-3.127, 1.774, 7.173], [-4.663, 4.472, 7.176], [-0.012, 1.771, 7.186], [-1.576, 2.68, 7.743], [-4.672, 2.684, 7.76], [-0.014, 5.346, 7.766], [-3.101, 5.358, 7.774], [-1.586, 2.66, 9.63], [-4.685, 2.702, 9.659], [-3.067, 5.354, 9.676], [-0.025, 5.329, 9.68], [-0.067, 1.757, 10.182], [-3.117, 1.766, 10.261], [-4.624, 4.53, 10.328], [-1.548, 4.406, 10.402], [-4.865, 2.636, 11.799], [-5.762, 0.434, 12.239], [-2.651, 3.212, 12.366], [-3.42, 0.903, 12.627], [-0.461, 3.791, 12.874], [-1.26, 1.579, 13.353], [-4.404, 4.314, 13.491], [-5.183, 2.032, 14.1], [-2.168, 4.85, 14.208], [-6.123, 5.325, 14.794], [-2.955, 2.545, 14.779], [-0.754, 3.116, 15.385], [-3.914, 0.459, 15.544], [-4.716, 3.673, 15.952], [-1.638, 1.015, 16.12], [-2.498, 4.206, 16.681], [-5.655, 1.585, 16.764], [-0.235, 4.707, 17.323], [-3.413, 2.092, 17.395], [-1.157, 2.606, 18.047], [-4.225, 5.247, 17.986], [-5.146, 3.129, 18.742], [-2.004, 0.423, 18.618], [-2.89, 3.683, 19.301], [-5.973, 0.969, 19.237], [-0.671, 4.234, 19.955], [-3.746, 1.501, 19.924], [-4.644, 4.755, 20.581], [-1.516, 2.031, 20.566]]}}], "run_times": ["structure search with the learned potential PET-MAD (112 atoms): 773 s on 16 vCPUs (AMD EPYC).", "r²SCAN relaxation in our DFT code (112 atoms): 493 s on 16 vCPUs (Intel Xeon).", "r²SCAN single point in our DFT code (112 atoms): 808 s on 16 vCPUs (AMD EPYC)."]}